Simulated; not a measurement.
{"formula": "NaGaSeS", "space_group": "I2_12_12_1", "property": "orbital make-up of the electronic states", "method": {"name": "r²SCAN+rVV10, with Löwdin's projections of the states", "program": "our DFT code", "known_error": "In our tests on 61 crystals, our DFT code and VASP agreed within 0.05 eV on a centre and 1 point on a share nine times in ten, but another choice of orbitals often changes a share by 10 to 60% of itself, and typically moves a centre by 0.1 eV, or by 0.3 for an early metal's d and 0.7 for a metal's p."}, "notes": ["Our DFT code projects the states on free atoms' orbitals, made orthogonal by Löwdin's method, and our own script averages over energy, so counts and shares are approximate.", "A shell's centre is the mean energy of the middle 80% of its filled states, over all its element's atoms, and its marks are the means around their 10% and 90% points. Its count includes its share of the bonds, so a formally empty shell has one too.", "Energies are from the valence-band top, and states are counted down to −17 eV. A shell may have gaps between its marks, so its centre is a mean and needn't be a level. Weight in a distant band can pull a mark far out, and the centre too.", "The shares of the highest filled and the lowest empty state are means over any states that are degenerate with them. Those within 0.3 eV can differ, since a flatter band nearby can outweigh that state.", "These states are calculated without spin–orbit coupling, which would split Se 4p.", "The remaining notes are on the crystal's structure and ground state.", "The gap in r²SCAN+rVV10 is typically 20 to 30% too narrow, by our tests."], "caution": "Some of these results are doubtful; see the notes after them.", "structure": {"cell": {"a": 6.406, "b": 6.558, "c": 9.104}, "sites": [["Na", "4c", 0, 0.25, 0.0983], ["Ga", "4c", 0, 0.25, 0.6198], ["Se", "4a", 0.7006, 0, 0.25], ["S", "4b", 0.25, 0.9333, 0]], "relaxed_in": "r²SCAN+rVV10", "starting_structure": "a calculated one from the Open Quantum Materials Database"}, "values": {"filled_shells": {"Ga 4s": {"electrons_per_atom": 1.0, "centre_eV": -7.14, "lower_mark_eV": -12.9, "upper_mark_eV": -4.1}, "Ga 4p": {"electrons_per_atom": 1.7, "centre_eV": null, "lower_mark_eV": null, "upper_mark_eV": -1.5}, "Se 4p": {"electrons_per_atom": 4.7, "centre_eV": -1.68, "lower_mark_eV": -4.4, "upper_mark_eV": -0.5}, "S 3p": {"electrons_per_atom": 4.8, "centre_eV": -1.96, "lower_mark_eV": -4.8, "upper_mark_eV": -0.6}}, "shares_within_0.3_eV_of_the_valence_band_top_percent": {"Se 4p": 50, "S 3p": 46, "Ga 4p": 1, "the rest": 3}, "shares_within_0.3_eV_of_the_conduction_band_bottom_percent": {"Ga 4s": 22, "Se 4p": 10, "S 3p": 9, "Ga 4p": 1, "the rest": 58}, "shares_of_the_highest_filled_state_percent": {"Se 4p": 51, "S 3p": 47, "the rest": 2}, "shares_of_the_lowest_empty_state_percent": {"Ga 4s": 21, "Se 4p": 8, "S 3p": 6, "the rest": 65}}, "ground_state": {"method": "r²SCAN+rVV10", "program": "our DFT code", "energy_above_hull_meV_per_atom": 7, "magnetic_order": "none"}, "notes_on_the_results": {"notes": ["Part of Ga 4p lies far down, among the s bands, which pull its lower mark down to −12.2 eV, and can pull its centre too, which comes out at −5.40 eV, so neither is given as a value.", "The rest of the states lies in shells that aren't named, such as most elements' outer s, or in no orbital, as between the atoms. At the conduction-band bottom it is so large that the named shells are a poor description. Most metals' empty p shells aren't projected on, so their neighbours' counts and shares take in part of that weight."]}, "run_times": {"this_property": ["Our DFT code, r²SCAN+rVV10 single point with density of states (8 atoms, 5×5×5 k-mesh, 11×11×11 k-mesh for the density of states): 15 s on 16 vCPUs (AMD EPYC)."]}}